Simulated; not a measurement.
{"formula": "CaY3Au2", "space_group": "Pmc2_1", "property": "electric field gradients and quadrupole couplings", "method": {"name": "r²SCAN", "program": "dft", "known_error": "These runs use's own PAW data, which differ from the ground state's."}, "notes": ["The gradients are for atoms at rest. Vzz is the tensor's principal value of largest size. A coupling is the size of eQVzz/h, for the isotope's tabulated quadrupole moment Q (Stone, IAEA, INDC(NDS)-0833, 2021). A site's number counts its element's sites in the structure's order.", "Spin–orbit coupling is left out, which can move the gradients at and beside Au. In our tests it moved some heavy elements' by next to nothing, and Bi's in Bi₂Se₃ by over half."], "caution": "Some of these results are doubtful; see the notes after them.", "values": {"sites": {"Ca": {"Vzz_1e21_V_per_m2": -0.3, "asymmetry": 0.13, "isotope": "43Ca", "quadrupole_coupling_size_MHz": 0.294, "highest_NQR_line_MHz": 0.063}, "Y1": {"Vzz_1e21_V_per_m2": 3.62, "asymmetry": 0.31}, "Y2": {"Vzz_1e21_V_per_m2": -4.03, "asymmetry": 0.59}, "Y3": {"Vzz_1e21_V_per_m2": -3.53, "asymmetry": 0.25}, "Au1": {"Vzz_1e21_V_per_m2": -21.3, "asymmetry": 0.38, "Vzz_axis": "along a", "isotope": "197Au", "quadrupole_coupling_size_MHz": 281, "highest_NQR_line_MHz": 144}, "Au2": {"Vzz_1e21_V_per_m2": 15.7, "asymmetry": 0.11, "Vzz_axis": "at 16° to its shortest bond (to Y)", "isotope": "197Au", "quadrupole_coupling_size_MHz": 207, "highest_NQR_line_MHz": 104}}}, "structure": {"cell": {"a": 4.936, "b": 8.917, "c": 7.334}, "sites": [["Ca", "2a", 0, 0.077, 0], ["Y", "2a", 0, 0.3306, 0.3709], ["Y", "2b", 0.5, 0.1717, 0.6645], ["Y", "2b", 0.5, 0.4247, 0.0333], ["Au", "2a", 0, 0.3549, 0.7654], ["Au", "2b", 0.5, 0.1548, 0.2711]], "relaxed_in": "r²SCAN", "starting_structure": "a calculated one from the Alexandria database"}, "ground_state": {"method": "r²SCAN", "program": "dft", "energy_above_hull_meV_per_atom": 14, "magnetic_order": "none"}, "notes_on_the_results": {"notes": ["By Löwdin's projections in the DFT code, Au1's d orbitals hold 9.53 electrons, and dxy + dx²−y² − (dxz + dyz)/2 − dz² is +0.02, with z along the axis of Vzz; Au2's d orbitals hold 9.55 electrons, and dxy + dx²−y² − (dxz + dyz)/2 − dz² is 0.00, with z along the axis of Vzz. These counts move charge from anions to cations, so they compare only between sites with like neighbours, and to about 0.03 electron. A positive imbalance makes Vzz more positive, but uneven p orbitals, which aren't counted, often outweigh it.", "The gradient at Au1 and Au2 is less sure than the known error says. Those of linear gold(I) were 11 to 38% too small, and those of square-planar gold(III) up to 1.9 mm/s off, most of all where the measured one is near zero.", "At Ca, Y1, Y2 and Y3, a coarser mesh of k-points may change the gradient by up to a quarter, or by 0.04 × 10²¹ V/m² where it is small."]}, "run_times": {"this_property": ["r²SCAN single point with electric field gradients (12 atoms, 540 k-points): 3.0 min on 4 vCPUs (Intel Xeon).", "r²SCAN single point with electric field gradients on a coarser k-mesh as a check (12 atoms, 280 k-points): 56 s on 4 vCPUs (Intel Xeon).", "r²SCAN single point (12 atoms, 280 k-points): 25 s on 16 vCPUs (AMD EPYC).", "Together these used 23 vCPU-minutes."]}}